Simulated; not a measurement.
{"formula": "Y4Pd3Cu", "space_group": "Pmm2", "property": "Bader charges", "method": {"name": "r²SCAN, with Bader's analysis of the density", "program": "our DFT code", "known_error": "In our tests on over 100 crystals, our DFT code's and VASP's mean charges of an element differed by 0.01 e in the median, and by about 0.3 e at most, in perchlorates, where our DFT code's match a calculation with all the electrons."}, "notes": ["Sites are numbered by element in the order of the structure's list, and are given only where an element's atoms differ by 0.05 e or more.", "A Bader charge is not an oxidation state: in a salt it's usually smaller, and in an alloy it also counts how the atoms share the space.", "Our own script averages the atoms' charges, and gives any maximum of the density on a bond between two like atoms of a non-metal or metalloid to those atoms.", "Electrons between the atoms, as in an electride, count as an atom's unless the density has a maximum there."], "values": {"mean_charges_e": {"Y": 1.62, "Pd": -1.71, "Cu": -1.34}, "charges_of_unlike_sites_e": {"Y1": 1.59, "Y2": 1.62, "Y3": 1.65, "Y4": 1.63, "Pd1": -1.69, "Pd2": -1.68, "Pd3": -1.77}, "mean_basin_volumes_Å3": {"Y": 16.6, "Pd": 28.7, "Cu": 24.9}}, "structure": {"cell": {"a": 3.746, "b": 4.522, "c": 10.474}, "sites": [["Y", "1a", 0, 0, 0], ["Y", "1b", 0, 0.5, 0.2755], ["Y", "1c", 0.5, 0, 0.4995], ["Y", "1d", 0.5, 0.5, 0.7751], ["Pd", "1a", 0, 0, 0.7238], ["Pd", "1b", 0, 0.5, 0.5518], ["Pd", "1c", 0.5, 0, 0.2139], ["Cu", "1d", 0.5, 0.5, 0.061]], "relaxed_in": "r²SCAN", "starting_structure": "a calculated one from the Alexandria database"}, "ground_state": {"method": "r²SCAN", "program": "our DFT code", "energy_above_hull_meV_per_atom": 1, "magnetic_order": "none"}, "run_times": {"this_property": ["Our DFT code, r²SCAN single point with Bader charges (8 atoms, 504 k-points): 42 s on 4 vCPUs (AMD EPYC)."]}}